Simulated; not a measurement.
{"material": "amorphous SiO₂/largely crystalline HfO₂ with an oxide layer of 75% Sn and 25% Sc", "family": "dipole layers between amorphous silica and largely crystalline hafnia", "design": {"dopant": "Sc", "codopant": "Sn", "share": 75}, "added_cations_1e14_per_cm2": {"Sc": 1.81, "Sn": 5.44}, "method": "Learned potentials made this structure. NEP89 quenched the two films, and PET-MAD relaxed them, and then, with every mass set to 25 u, melted the middle of the stack at 5000 K, held it at 3200 K for 4.5 ps, cooled it to 1400 K in 9 ps and then to 100 K, and relaxed it. r²SCAN at 500 eV (PAW, Γ point, dipole correction) then relaxed it for up to 12 steps, towards 0.12 eV/Å. Atoms tagged 0 stayed where the potentials put them, and those tagged 2 moved as one body. The undoped stacks' and crystalline oxides' values were calculated beforehand in the DFT code, with the same PAW files. A threshold shift is the vacuum step of a blank, which is the same stack with a layer of HfO₂, less this stack's.", "check_against_measurements": "This method missed its check: for six elements, differences between mean shifts were 0.32 V off, where 0.25 was allowed and predicting no change gives 0.44. That supports a large change's direction, and not its size. The other quantities are unchecked. Measured with Sc alone, in other stacks: −0.05 V for a whole film of its oxide, with fixed charge taken out (Adachi et al., ECS Transactions 11(4), 157, 2007). No measured shift was compared for Sn.", "limits": "There is no silicon channel, gate metal or fixed charge, and the layer was put at the interface by hand. The potentials have no explicit long-range electrostatics. PET-MAD's energies favour large dipoles more than r²SCAN's do, so it probably exaggerates differences between layers. The slab's free faces can set its gap. The melt's height is fixed by an assumed volume for each oxide, which the added thickness mostly repeats.", "note": "This is one small glass. Its step scatters from glass to glass by 0.6 to 1.2 V, depending on the layer, so only the mean of many is a prediction. A state's shares are as the DFT code divides it among the atoms, and another division would give other shares.", "zero_of_the_shifts": "The blank only adds HfO₂ to HfO₂, which should shift nothing, yet its vacuum step lies 0.26 ± 0.05 V from that of the stack with no layer, for an unknown cause. So the zero of these shifts is unsure by about that much, and those from the blank were mostly more negative than the measured ones. This layer's mean shift is negative from the blank and positive from the stack with no layer, so the calculation doesn't show which way it moves a threshold.", "threshold_shift_of_all_cells_V": {"mean": -0.063, "standard_error": 0.071, "cells": 120, "mean_from_the_stack_with_no_layer": 0.221}, "left_out_of_the_mean_because": "the gap was under 0.2 eV", "r2SCAN": {"vacuum_step_hafnia_less_silica_eV": -3.084, "slab_gap_eV": 0.026, "highest_filled_state_shares": {"O": 0.96, "Si": 0.04, "Hf": 0.0, "Sn": 0.0, "Sc": 0.0}, "lowest_empty_state_shares": {"O": 0.56, "Si": 0.01, "Hf": 0.04, "Sn": 0.37, "Sc": 0.02}, "threshold_shift_V": 2.108, "largest_force_left_eV_per_angstrom": 0.113, "dopants": {"Sc": {"effective_coordination_number": 5.38, "oxygen_bond_angstrom": 2.142, "share_of_its_oxygens_on_Si": 0.33, "share_of_its_oxygens_on_Hf": 0.5}, "Sn": {"effective_coordination_number": 5.48, "oxygen_bond_angstrom": 2.083, "share_of_its_oxygens_on_Si": 0.04, "share_of_its_oxygens_on_Hf": 0.84}}, "Si_O_Si_bridges": 44, "oxygens_on_one_Si": 8, "O_O_bonds": 0}, "structure_from_the_learned_potentials": {"cell_angstrom": [10.5, 10.5, 29.0], "elements": "O O O O O O Si O Si Si Si O O O O O Si Si Si O O O O O O Si Si Si O O O Si O O O O Si O O O O Si O O O O Si Si O O Si Si O O Si O O O O O Si Si Si Si O O O Si O O O Si O O Hf O O Hf O Hf O O O Hf O Hf O O O O Hf O Hf Hf Hf Hf O O O O O O Hf O O O Hf O Hf O O O O Hf O O Hf Hf O O O Hf O O Hf O Hf O O O Hf Hf O O O Hf Hf O O O O Hf O O Sn O O Sn Sn O O O O O O O O O O Sc O Sn Sn Sn O Sc O", "tags": "10111001101101000101001001100010000101111001000010001111001111100101010121112212222122111221211121121122211112112222121221122112211122122111222111111111111111111111111", "positions_angstrom": [[7.978, 2.721, 9.626], [5.072, 6.774, 6.408], [6.529, 4.929, 9.286], [7.885, 4.317, 11.574], [0.39, 8.249, 11.928], [7.881, 7.636, 6.07], [1.552, 8.604, 6.413], [4.965, 7.787, 12.69], [4.881, 5.196, 9.424], [4.148, 9.952, 6.245], [7.951, 0.242, 11.645], [4.661, 6.481, 10.412], [2.979, 3.093, 6.315], [3.31, 2.384, 12.217], [3.766, 5.393, 8.137], [9.77, 1.144, 8.502], [4.413, 2.364, 6.546], [1.555, 6.519, 16.258], [8.202, 1.289, 8.906], [4.359, 3.896, 10.302], [1.189, 4.68, 7.897], [5.832, 3.13, 6.238], [1.693, 0.236, 11.932], [2.469, 7.542, 7.277], [9.342, 5.638, 5.349], [1.0, 6.75, 11.605], [3.23, 0.782, 11.798], [9.357, 4.074, 5.796], [6.7, 7.83, 8.262], [0.802, 9.751, 7.276], [1.003, 6.416, 9.998], [0.252, 5.694, 8.758], [4.373, 0.968, 5.698], [9.897, 6.681, 7.757], [2.63, 5.498, 5.814], [7.831, 8.251, 16.279], [3.447, 0.871, 8.699], [7.929, 1.697, 12.41], [0.588, 9.786, 9.807], [5.753, 3.038, 12.526], [0.185, 5.674, 12.504], [7.42, 2.819, 6.518], [1.883, 1.278, 8.516], [4.195, 5.085, 12.609], [0.444, 3.66, 5.708], [4.423, 2.023, 8.135], [1.805, 4.212, 6.44], [0.62, 0.262, 8.516], [6.808, 9.749, 12.215], [3.784, 10.035, 7.838], [9.432, 7.019, 6.217], [6.34, 7.835, 6.684], [4.22, 10.364, 12.692], [9.431, 4.956, 9.529], [5.439, 9.329, 13.042], [2.553, 6.957, 12.024], [8.34, 2.939, 5.11], [7.462, 1.465, 7.451], [10.485, 8.84, 16.551], [3.73, 0.63, 10.267], [4.37, 3.611, 11.905], [7.975, 4.317, 9.889], [4.122, 6.6, 11.941], [3.541, 6.37, 6.863], [8.438, 3.956, 7.194], [7.716, 0.239, 10.024], [2.795, 9.296, 5.54], [7.348, 3.21, 12.654], [5.598, 9.187, 6.12], [9.538, 10.402, 11.881], [0.24, 7.899, 5.674], [0.468, 9.788, 11.408], [7.734, 3.118, 21.872], [3.031, 1.322, 16.536], [9.9, 4.872, 18.415], [3.608, 8.42, 20.221], [7.733, 10.119, 21.872], [3.895, 1.364, 22.369], [0.876, 6.484, 17.831], [1.23, 6.613, 23.464], [7.778, 1.366, 23.829], [10.262, 6.615, 22.07], [10.261, 3.115, 22.072], [7.313, 3.015, 19.791], [2.525, 4.864, 23.84], [1.23, 3.113, 23.465], [8.839, 4.802, 20.14], [8.842, 8.412, 20.236], [6.254, 1.28, 19.741], [7.777, 4.866, 23.827], [6.485, 3.113, 23.459], [1.089, 8.205, 19.892], [9.147, 4.864, 22.356], [10.109, 1.381, 18.498], [1.782, 2.972, 16.297], [7.428, 10.155, 19.749], [0.084, 1.364, 23.885], [8.892, 6.712, 18.359], [8.853, 10.186, 18.307], [5.338, 1.363, 23.89], [6.318, 8.389, 19.985], [6.037, 9.965, 17.867], [1.231, 10.113, 23.465], [0.083, 4.865, 23.886], [2.484, 6.617, 21.883], [8.585, 2.91, 18.175], [7.466, 6.675, 19.801], [0.64, 3.3, 17.892], [1.816, 9.917, 16.377], [10.26, 10.113, 22.073], [0.454, 1.21, 16.596], [8.68, 4.822, 16.576], [5.008, 10.114, 22.077], [6.484, 6.612, 23.458], [2.525, 1.367, 23.841], [5.337, 8.362, 23.89], [2.346, 10.148, 19.802], [9.148, 1.364, 22.357], [8.334, 6.515, 14.378], [2.482, 3.118, 21.882], [7.735, 6.618, 21.872], [2.228, 6.534, 19.759], [5.987, 3.11, 18.109], [2.525, 8.366, 23.838], [3.897, 8.363, 22.367], [8.812, 1.392, 20.239], [4.744, 1.314, 17.823], [5.337, 4.863, 23.89], [7.777, 8.365, 23.826], [3.5, 9.844, 18.056], [10.089, 8.436, 18.531], [7.319, 3.102, 16.313], [0.083, 8.362, 23.887], [5.008, 3.114, 22.077], [6.336, 4.937, 19.784], [6.484, 10.112, 23.459], [9.148, 8.364, 22.356], [2.124, 4.994, 16.045], [3.583, 1.361, 20.006], [0.361, 3.006, 14.688], [5.009, 6.613, 22.075], [3.895, 4.863, 22.368], [2.482, 10.12, 21.882], [3.412, 3.382, 17.99], [4.914, 4.903, 18.248], [3.629, 4.819, 20.215], [8.827, 9.934, 14.449], [4.872, 8.351, 18.527], [9.457, 8.134, 14.974], [6.208, 6.801, 17.97], [1.055, 4.862, 19.838], [0.292, 6.548, 15.168], [5.787, 9.477, 14.611], [0.936, 10.126, 18.374], [5.905, 1.534, 16.221], [1.152, 10.334, 14.568], [7.861, 3.688, 14.151], [3.703, 6.602, 18.302], [1.066, 1.582, 19.883], [7.054, 10.224, 15.866], [8.377, 1.502, 15.763], [10.069, 1.067, 14.745], [2.336, 3.186, 19.794], [7.308, 6.335, 16.206], [2.397, 7.907, 16.144], [9.756, 4.966, 14.054], [5.939, 4.856, 16.269]]}, "structure_after_r2SCAN": {"cell_angstrom": [10.5, 10.5, 29.0], "elements": "O O O O O O Si O Si Si Si O O O O O Si Si Si O O O O O O Si Si Si O O O Si O O O O Si O O O O Si O O O O Si Si O O Si Si O O Si O O O O O Si Si Si Si O O O Si O O O Si O O Hf O O Hf O Hf O O O Hf O Hf O O O O Hf O Hf Hf Hf Hf O O O O O O Hf O O O Hf O Hf O O O O Hf O O Hf Hf O O O Hf O O Hf O Hf O O O Hf Hf O O O Hf Hf O O O O Hf O O Sn O O Sn Sn O O O O O O O O O O Sc O Sn Sn Sn O Sc O", "tags": "10111001101101000101001001100010000101111001000010001111001111100101010121112212222122111221211121121122211112112222121221122112211122122111222111111111111111111111111", "positions_angstrom": [[7.994, 2.716, 9.643], [5.072, 6.774, 6.408], [6.517, 4.877, 9.254], [7.925, 4.346, 11.51], [0.476, 8.247, 11.933], [7.881, 7.636, 6.07], [1.552, 8.604, 6.413], [4.949, 7.73, 12.649], [4.878, 5.193, 9.372], [4.148, 9.952, 6.245], [7.943, 0.185, 11.613], [4.683, 6.449, 10.392], [2.979, 3.093, 6.315], [3.282, 2.371, 12.181], [3.766, 5.393, 8.137], [9.77, 1.144, 8.502], [4.413, 2.364, 6.546], [1.254, 6.686, 15.786], [8.202, 1.289, 8.906], [4.256, 3.902, 10.197], [1.189, 4.68, 7.897], [5.832, 3.13, 6.238], [1.713, 0.26, 11.782], [2.469, 7.542, 7.277], [9.342, 5.638, 5.349], [1.03, 6.741, 11.526], [3.248, 0.77, 11.75], [9.357, 4.074, 5.796], [6.7, 7.83, 8.262], [0.802, 9.751, 7.276], [1.047, 6.476, 9.922], [0.252, 5.694, 8.758], [4.373, 0.968, 5.698], [9.897, 6.681, 7.757], [2.63, 5.498, 5.814], [7.853, 8.336, 16.05], [3.447, 0.871, 8.699], [8.054, 1.687, 12.395], [0.56, 9.743, 9.771], [5.765, 2.828, 12.121], [0.095, 5.669, 12.267], [7.42, 2.819, 6.518], [1.883, 1.278, 8.516], [4.324, 4.99, 12.565], [0.444, 3.66, 5.708], [4.423, 2.023, 8.135], [1.805, 4.212, 6.44], [0.62, 0.262, 8.516], [6.749, 9.755, 12.172], [3.784, 10.035, 7.838], [9.432, 7.019, 6.217], [6.34, 7.835, 6.684], [4.182, 10.325, 12.684], [9.457, 4.946, 9.515], [5.397, 9.271, 13.0], [2.566, 6.794, 12.028], [8.34, 2.939, 5.11], [7.462, 1.465, 7.451], [10.256, 9.037, 16.047], [3.81, 0.635, 10.25], [4.349, 3.55, 11.764], [7.989, 4.327, 9.804], [4.148, 6.515, 11.911], [3.541, 6.37, 6.863], [8.438, 3.956, 7.194], [7.694, 0.244, 10.015], [2.795, 9.296, 5.54], [7.292, 3.164, 12.428], [5.598, 9.187, 6.12], [9.523, 10.314, 11.832], [0.24, 7.899, 5.674], [0.495, 9.771, 11.366], [7.178, 3.322, 21.368], [2.858, 1.551, 15.9], [9.456, 5.042, 17.968], [3.073, 8.618, 19.711], [7.178, 10.323, 21.368], [3.34, 1.568, 21.865], [0.527, 6.624, 17.315], [0.674, 6.817, 22.96], [7.222, 1.57, 23.325], [9.706, 6.819, 21.566], [9.706, 3.319, 21.568], [6.816, 3.23, 19.322], [1.969, 5.068, 23.336], [0.675, 3.317, 22.961], [8.317, 4.987, 19.716], [8.324, 8.699, 19.701], [5.746, 1.501, 19.229], [7.222, 5.07, 23.323], [5.929, 3.317, 22.955], [0.557, 8.361, 19.33], [8.592, 5.068, 21.852], [9.629, 1.622, 17.755], [1.518, 3.197, 15.782], [6.952, 10.373, 19.255], [-0.472, 1.568, 23.381], [8.536, 6.851, 18.028], [8.295, 10.419, 17.67], [4.782, 1.567, 23.386], [5.802, 8.581, 19.55], [5.595, 10.138, 17.455], [0.675, 10.317, 22.961], [-0.472, 5.069, 23.382], [1.928, 6.821, 21.379], [8.143, 3.247, 17.789], [6.99, 6.883, 19.298], [0.14, 3.556, 17.185], [1.518, 10.077, 15.88], [9.704, 10.317, 21.569], [0.348, 1.386, 16.092], [8.314, 5.099, 16.094], [4.453, 10.318, 21.573], [5.929, 6.816, 22.954], [1.969, 1.571, 23.337], [4.782, 8.566, 23.386], [1.818, 10.378, 19.295], [8.592, 1.568, 21.853], [7.998, 6.766, 13.886], [1.927, 3.322, 21.378], [7.179, 6.822, 21.368], [1.73, 6.74, 19.217], [5.53, 3.295, 17.567], [1.97, 8.57, 23.334], [3.341, 8.567, 21.863], [8.304, 1.554, 19.708], [4.426, 1.486, 17.238], [4.782, 5.067, 23.386], [7.221, 8.569, 23.322], [3.049, 10.091, 17.591], [9.566, 8.65, 17.935], [7.026, 3.321, 15.92], [-0.472, 8.566, 23.383], [4.453, 3.318, 21.573], [5.837, 5.154, 19.209], [5.929, 10.316, 22.955], [8.592, 8.568, 21.852], [1.902, 5.2, 15.549], [3.042, 1.563, 19.632], [0.05, 3.217, 14.199], [4.453, 6.817, 21.571], [3.34, 5.067, 21.864], [1.927, 10.324, 21.378], [2.962, 3.545, 17.511], [4.466, 5.098, 17.662], [3.128, 5.015, 19.726], [8.497, 10.189, 14.237], [4.405, 8.548, 18.067], [9.223, 8.327, 14.464], [5.825, 7.108, 17.439], [0.578, 5.026, 19.333], [-0.032, 6.696, 14.736], [5.75, 9.323, 14.57], [0.387, 10.337, 17.921], [5.781, 1.626, 15.768], [0.774, 10.468, 14.09], [7.572, 3.733, 13.931], [3.297, 6.792, 17.825], [0.567, 1.881, 19.196], [6.987, 10.363, 15.743], [8.37, 1.778, 15.733], [9.767, 1.306, 14.272], [1.89, 3.384, 19.3], [6.935, 6.6, 15.677], [2.107, 8.07, 15.662], [9.433, 5.109, 13.678], [5.585, 5.08, 15.81]]}, "run_times": ["melt and quench of 2 cells with the learned potential PET-MAD, 64 runs (167 atoms): 2,119 to 5,516 s each on 4 vCPUs (AMD EPYC, Intel Xeon).", "r²SCAN relaxation, 127 runs (167 atoms): 116 to 1,240 s each on 16 vCPUs (AMD EPYC, Intel Xeon).", "HSE06 single point, 4 runs (167 atoms): 439 to 842 s each on 16 vCPUs (AMD EPYC, Intel Xeon)."]}